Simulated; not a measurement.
{"formula": "Cs4CuSb2Br12", "space_group": "C2/m", "property": "Mössbauer parameters", "of": {"nucleus": "121Sb"}, "method": {"name": "r²SCAN+rVV10", "program": "dft", "known_error": "In our tests its isomer shifts missed 16 measured ones by 0.5 mm/s on average, and its quadrupole couplings missed 83 measured ones of various elements, three of them Sb's, by 10% in the median."}, "notes": ["The isomer shift is against InSb, from the density at the nucleus by a straight line that is fitted to the measured shifts of 16 sites. In our tests that line put InSb itself at +0.47 mm/s, and not at zero. How well it ranks similar crystals hasn't been tested.", "Spin–orbit coupling is left out, which can move the gradients at and beside Sb. In our tests it moved some heavy elements' by next to nothing, and Bi's in Bi₂Se₃ by over half."], "caution": "The crystal's structure or ground state is in some doubt; see the notes after the results.", "structure": {"cell": {"a": 13.467, "b": 7.597, "c": 13.454, "beta": 111.24}, "sites": [["Cs", "4i", 0.1231, 0, 0.3728], ["Cs", "4i", 0.3737, 0, 0.1232], ["Cu", "2a", 0, 0, 0], ["Sb", "4i", 0.2502, 0, 0.7449], ["Br", "4i", 0.1262, 0, 0.8735], ["Br", "4i", 0.3741, 0, 0.6249], ["Br", "8j", 0.116, 0.2347, 0.1169], ["Br", "8j", 0.1274, 0.2494, 0.625]], "relaxed_in": "r²SCAN+U+rVV10 (U = 3 eV on Cu)", "starting_structure": "a guess, made by putting other elements into another crystal's structure, and relaxing or resizing it with learned potentials"}, "values": {"sites": {"Sb": {"isomer_shift_mm_per_s": -7.28, "quadrupole_coupling_mm_per_s": 1.51, "Vzz_1e21_V_per_m2": -3.44, "asymmetry": 0.46, "Vzz_axis": "at 49° to its shortest bond (to Br)"}}}, "ground_state": {"method": "r²SCAN+U+rVV10", "program": "dft", "energy_above_hull_meV_per_atom": 0, "magnetic_order": "none"}, "notes_on_the_results": {"notes": ["The parameters are for atoms at rest. Velocities are for the γ ray of 37.13 keV. They are calculated without the U, on the structure that r²SCAN+U+rVV10 gave. The coupling is eQVzz, for the ground level's tabulated quadrupole moment Q of −543 mb (Stone, IAEA, INDC(NDS)-0833, 2021).", "By Löwdin's projections, Sb's valence shell holds 1.87 s and 2.20 p electrons, of which the p orbital along the axis of Vzz holds 0.75 electrons, and the two across it 0.72 each on average. These counts move charge from anions to cations, so they compare only between sites with like neighbours, and to about 0.03 electron. In our tests an imbalance of under 0.2 electron followed the gradient poorly. In a few test crystals an s electron was worth about −19 mm/s of shift, and a p electron +1.", "The remaining notes are on the crystal's structure and ground state.", "The ground state's Fermi level lies about 0.3 eV below a gap of about 1.7 eV, with 1 hole between them for every 19 atoms.", "The crystal comes out as a metal with its U, which suits insulators: a U favours moments, and an order of charges or orbitals that would open a gap can be missed."]}, "run_times": {"this_property": ["r²SCAN+rVV10 single point (19 atoms, 15 k-points): 24 s on 4 vCPUs (Intel Xeon).", "r²SCAN+rVV10 single point (19 atoms, 160 k-points): 16 s on 16 vCPUs (AMD EPYC).", "r²SCAN+rVV10 single point with electric field gradients, 2 runs (19 atoms): 54 s (160 k-points) and 58 s (288 k-points) on 16 vCPUs (Intel Xeon).", "r²SCAN+rVV10 single point (19 atoms, 160 k-points): 47 s on 16 vCPUs (Intel Xeon).", "Together these used 48 vCPU-minutes."]}}